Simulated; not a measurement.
{"formula": "Pr2MgIrO6", "space_group": "P2_1/c", "property": "Mössbauer parameters", "of": {"nucleus": "193Ir"}, "method": {"name": "r²SCAN", "program": "our DFT code", "known_error": "These runs use our DFT code's usual PAW data, as the ground state did."}, "notes": ["The hyperfine field rests on the calculated magnetic order, leaves out its orbital and dipolar parts, which can be as large, and isn't given as a value. It has hardly been tested at this nucleus, and may be several times off.", "Spin–orbit coupling is left out, which can move the gradients at and beside Ir. In our tests it moved some heavy elements' by next to nothing, and Bi's in Bi₂Se₃ by over half.", "The gradients are those of the magnetic state, whose order, uneven filling of the orbitals or slight distortion can give a site a gradient or an asymmetry that the structure's symmetry forbids.", "The gradient at Ir depends on how its open d shell is filled, which spin–orbit coupling, left out here, can change. In our tests on four salts of Fe with nearly degenerate d orbitals, the splittings were mostly 1.6 to 3 times too large.", "The remaining notes are on the crystal's structure and ground state.", "Pr is calculated as trivalent, with its 4f electrons held in the core, so their moment and levels are left out. Its PAW file is pslibrary's, regenerated with an added f projector that was set by agreement with VASP.", "Pr's filled 4f level can really lie above the anions' bands, and narrow the gap greatly.", "r²SCAN can choose the wrong magnetic order, or give one to a crystal that really has none."], "caution": "The crystal's structure or ground state is in some doubt; see the notes after the results.", "values": {"sites": {"Ir": {"isomer_shift_mm_per_s": -1.04, "quadrupole_splitting_mm_per_s": -4.44, "Vzz_1e21_V_per_m2": -28.7, "asymmetry": 0.15, "Vzz_axis": "towards a neighbouring O", "contact_hyperfine_field_T": null}}}, "structure": {"cell": {"a": 5.521, "b": 5.704, "c": 9.592, "beta": 125.47}, "sites": [["Pr", "4e", 0.2641, 0.0548, 0.7485], ["Mg", "2a", 0, 0, 0], ["Ir", "2d", 0.5, 0, 0.5], ["O", "4e", 0.1654, 0.0213, 0.2529], ["O", "4e", 0.253, 0.7084, 0.0489], ["O", "4e", 0.3468, 0.2124, 0.0459]], "relaxed_in": "r²SCAN", "starting_structure": "a calculated one from the Materials Project"}, "ground_state": {"method": "r²SCAN", "program": "our DFT code", "energy_above_hull_meV_per_atom": 0, "magnetic_order_without_4f_moments": "ferromagnetic", "kind_of_order_is_decided_in_this_method": false}, "notes_on_the_results": {"notes": ["The parameters are for atoms at rest. Velocities are for the γ ray of 73 keV. The splitting has the sign of eQVzz, for the ground level's tabulated quadrupole moment Q of +751 mb (Stone, IAEA, INDC(NDS)-0833, 2021).", "At Ir the calculation gives a contact hyperfine field of −33.6 T, counted as positive along the crystal's net spin moment.", "By Löwdin's projections in our DFT code, Ir's d orbitals hold 7.04 electrons, and dxy + dx²−y² − (dxz + dyz)/2 − dz² is −0.51, with z along the axis of Vzz. These counts move charge from anions to cations, so they compare only between sites with like neighbours, and to about 0.03 electron. A positive imbalance makes Vzz more positive, but uneven p orbitals, which aren't counted, often outweigh it.", "The isomer shift is against Ir metal, from the density at the nucleus by a straight line that is fitted to the measured shifts of 7 sites. So few sites make the known error itself unsure, and five of them are complex ions, which we calculated in salts of our own choice. Any hyperfine field from the 4f moments of Pr is left out.", "The remaining notes are on the crystal's structure and ground state.", "The magnetic order is undecided, since the lowest states are too close to rank with confidence.", "The gap depends on the order: in r²SCAN and on the same k-points, another state, with opposed spins and no net moment, has a gap that is 0.17 eV wider.", "Without a U, the gap in r²SCAN of a compound with moments on an open d shell can be several times too narrow.", "The ground state leaves out spin–orbit coupling, which is strong on Ir, and can change or remove the moments, and with them the order and any gap.", "A further run with spin–orbit coupling ended with markedly other moments than the ground state's, which may or may not be the coupling's doing."]}, "run_times": {"this_property": ["Our DFT code, r²SCAN single point with electric field gradients (20 atoms, 160 k-points, spin-polarised): 4.3 min on 4 vCPUs (Intel Xeon).", "Our DFT code, r²SCAN single point (20 atoms, 160 k-points, spin-polarised): 34 s on 16 vCPUs (AMD EPYC).", "Together these used 26 vCPU-minutes."]}}